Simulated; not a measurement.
{"formula": "Mg2NiRuGe2", "space_group": "Ibam", "property": "orbital make-up of the electronic states", "method": {"name": "r²SCAN, with Löwdin's projections of the states", "program": "our DFT code", "known_error": "In our tests on 61 crystals, our DFT code and VASP agreed within 0.05 eV on a centre and 1 point on a share nine times in ten, but another choice of orbitals often changes a share by 10 to 60% of itself, and typically moves a centre by 0.1 eV, or by 0.3 for an early metal's d and 0.7 for a metal's p."}, "notes": ["Our DFT code projects the states on free atoms' orbitals, made orthogonal by Löwdin's method, and our own script averages over energy, so counts and shares are approximate.", "A shell's centre is the mean energy of the middle 80% of its filled states, over all its element's atoms, and its marks are the means around their 10% and 90% points. Its count includes its share of the bonds, so a formally empty shell has one too.", "Energies are from the Fermi level, and states are counted down to −12 eV, or −17 for Ge 4s and Ge 4p. A shell may have gaps between its marks, so its centre is a mean and needn't be a level. Weight in a distant band can pull a mark far out, and the centre too.", "Densities of states are of both spins, and are converged to about 5%, except beside narrow peaks and in dips. Those at the Fermi level are averaged over about 0.1 eV, so beside a steep edge they take in its tail.", "The rest of the states lies in shells that aren't named, such as most elements' outer s, or in no orbital, as between the atoms. Most metals' empty p shells aren't projected on, so their neighbours' counts and shares take in part of that weight."], "values": {"filled_shells": {"Ni 3d": {"electrons_per_atom": 9.0, "centre_eV": -2.15, "lower_mark_eV": -3.7, "upper_mark_eV": -1.1}, "Ru 4d": {"electrons_per_atom": 7.7, "centre_eV": -2.65, "lower_mark_eV": -5.2, "upper_mark_eV": -0.9}, "Ge 4s": {"electrons_per_atom": 1.6, "centre_eV": -9.22, "lower_mark_eV": -10.5, "upper_mark_eV": -4.6}, "Ge 4p": {"electrons_per_atom": 3.5, "centre_eV": -3.48, "lower_mark_eV": -5.6, "upper_mark_eV": -1.0}}, "states_at_the_fermi_level_per_eV_per_atom": 0.38, "mean_states_per_eV_per_atom_in_ranges_from_the_fermi_level": {"−1.5 to 0 eV": 0.63, "−0.3 to 0 eV": 0.5, "0 to 0.3 eV": 0.34, "0 to 1.5 eV": 0.41}, "shares_at_the_fermi_level_percent": {"Ge 4p": 34, "Ni 3d": 24, "Ru 4d": 22, "Ge 4s": 2, "the rest": 18}, "states_at_the_fermi_level_per_eV_per_atom_of_its_element": {"Ni 3d": 0.55, "Ru 4d": 0.5, "Ge 4s": 0.026, "Ge 4p": 0.39}}, "structure": {"cell": {"a": 5.604, "b": 12.036, "c": 5.847}, "sites": [["Mg", "8j", 0.247, 0.1573, 0], ["Ni", "4a", 0, 0, 0.25], ["Ru", "4b", 0.5, 0, 0.25], ["Ge", "8j", 0.2467, 0.886, 0]], "relaxed_in": "r²SCAN", "starting_structure": "a calculated one from the Alexandria database"}, "ground_state": {"method": "r²SCAN", "program": "our DFT code", "energy_above_hull_meV_per_atom": 8, "magnetic_order": "none"}, "notes_on_the_results": {"notes": ["Within 1.5 eV of the Fermi level the density of states, per eV and atom and averaged over about 0.1 eV, is highest (1.58) at the lower end of that range. Within 1.5 eV of the Fermi level it is lowest (0.13) at −0.80 eV."]}, "run_times": {"this_property": ["Our DFT code, r²SCAN single point with density of states (12 atoms, 7×7×7 k-mesh, 13×13×13 k-mesh for the density of states): 41 s on 16 vCPUs (AMD EPYC)."]}}